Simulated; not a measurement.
{"material": "A free film of polar orthorhombic (Pca2₁) HfO2 with (111) faces, 10 layers of cations thick, at its crystal's own lattice, with 4 × (H2O taken up) on each face of the cell, with 1 × (H⁺ taken off on the polarisation's positive face and H⁺ added on its negative one) in the cell", "series": ["A free film of polar orthorhombic (Pca2₁) HfO2 with (111) faces, at its crystal's own lattice, with 4 × (H2O taken up) on each face of the cell, with 1 × (H⁺ taken off on the polarisation's positive face and H⁺ added on its negative one) in the cell. What changes is the thickness.", "A free film of a compound in the phase polar orthorhombic (Pca2₁) with (111) faces, 10 layers of cations thick, at its crystal's own lattice, with 4 × (H2O taken up) on each face of the cell, with 1 × (H⁺ taken off on the polarisation's positive face and H⁺ added on its negative one) in the cell. What changes is the compound."], "method": "Plane-wave PAW DFT in VASP 6.6.1, with static nuclei and a 600 eV cutoff, on a neutral periodic film of Hf40O88H16 with 14 Å of vacuum and a dipole correction. It was cut from the crystal's r²SCAN+rVV10 structure (indexed on a cell of 5.225, 5.015 and 5.038 Å at 90.0°, 90.0° and 90.0°), with a face of 7.108 × 7.242 Å at 60.8°. Energies are on a 1×2 k-mesh that is shifted off Γ. Levels are on a 2×2 one with Γ, which can miss a band's edge, and so are HSE06's energies, as differences from r²SCAN+rVV10's. One-shot HSE06 is HSE06's energy and levels on r²SCAN+rVV10's orbitals, without self-consistency. There is no vibrational energy, substrate or electrode. The learned potential PET-MAD, with an electrostatic term of ours, relaxed 1481 arrangements of a face on 1 cut of the crystal, with the inside held, and then 48 whole films. It also relaxed 6 starts made from the forms that like films take at another thickness or strain, in a smaller cell or in a like compound. With steps from PET-MAD, r²SCAN+rVV10 relaxed 4 structures, and this is the lowest that keeps the phase. The others ended +0.03, +0.10 and +0.11 eV from it. No larger cell was searched, and no other phase unless this film or a like one fell into it. Every atom was free, with no symmetry. The other functionals' values are single points on that structure and on its crystal's. By our own marks, a film keeps its phase if at most a twentieth of its middle layers' bonds break, as few are new, and as vectors they lie within 0.35 Å of the crystal's on average. A bond that moves by over 1.2 Å counts as broken.", "known_errors": ["We have no measured energy for this sort of ending.", "The crystals' ionisation energies in HSE06, one-shot or self-consistent, against 9 from photoemission on oxides and GaN: 7% off on average (our mark is 10%), and 3 are too large in size; the changes between them are 71% off (mark 50%), and 24 of 27 go the right way. This missed our marks.", "A search with twice the effort, from another seed, found a lower form, by over 0.02 J/m², in 3 of 34 films with an ending or moved ions that keep their phase. The largest gain was 0.09 J/m², or 8% of their mean surface energy.", "The records give the forms so found, but a film with no such start may have missed as much.", "With hydrogen on the faces, the levels depend on which of several nearly tied arrangements is lowest. In 33 of our first 94 watered films with several forms, those within 0.1 eV of each other differed by over 0.5 eV in the vacuum's step, and by up to 1.9 eV, or 30% of an ionisation energy.", "In PBEsol, Quantum ESPRESSO's energies for each area differ from VASP's by 1.1% on average, in 82 of our bare films.", "On average over the 348 of our bare HfO2 films that had both, one-shot HSE06 differs from self-consistent HSE06 by 0.3% in the energy for each area, +0.05 eV (+0.6%) in the ionisation energy and +0.13 eV (+2.5%) in the gap.", "Another code, our DFT code, with its own PAW files, puts the polar, antipolar and tetragonal crystals' r²SCAN+rVV10 energies over the monoclinic's within 2.1 meV per cation of VASP's, and within 3.5%."], "doubts": ["Some of these results are doubtful; see the notes after them."], "thickness_at_the_crystal's_density_nm": 2.94, "r²SCAN+rVV10_phase": "Of the 137 bonds that its middle has as cut, it has broken 0, and it has made 0 new. As vectors they lie 0.01 Å from the crystal's. The coordination there is 6.8. So it keeps its phase.", "energies": {"about": "The film's energy over that of its crystal and the gases, for the area of its two faces, so it's their mean. The cell takes up 8 H2O, as free molecules at 0 K.", "surface_energy_J_per_m2": {"r²SCAN+rVV10": -0.292, "r²SCAN": -0.33, "PBEsol": -0.413, "LDA": -0.743, "one-shot HSE06": -0.198}, "the_compound's_usual_phase": "monoclinic (P2₁/c)", "the_film's_energy_over_that_phase's_crystal_and_the_gases_meV_per_cation": {"r²SCAN+rVV10": 3.8, "r²SCAN": 15.4, "PBEsol": 2.0, "LDA": -55.6, "one-shot HSE06": 44.1}, "its_own_crystal's_part_of_that_meV_per_cation": {"r²SCAN+rVV10": 44.8, "r²SCAN": 61.7, "PBEsol": 60.0, "LDA": 48.6, "one-shot HSE06": 71.9}, "coverage": "8.91 × (H2O taken up) per nm²", "energy_of_the_change_from_the_bare_film_eV": {"for": "the whole cell", "r²SCAN+rVV10": -12.621, "r²SCAN": -11.285, "PBEsol": -11.319, "LDA": -14.615, "one-shot HSE06": -9.612, "methods_agree_on_the_sign": "yes"}}, "r²SCAN+rVV10_stress": {"about": "The film's stress beyond its crystal's, as the mean of its two faces. It's positive where a face would shrink, and x is along the cell's first axis.", "surface_stress_N_per_m": {"xx": 0.98, "yy": 0.89, "xy": 0.03}}, "r²SCAN+rVV10_polarisation": {"the_crystal's_bound_charge_by_formal_charges": "0.91 e on each face of the cell (33 μC/cm²), positive on the bottom", "opposite_charge_of_the_moved_ions_e": 1, "cations'_mean_shift_against_the_anions_along_x_y_and_the_normal_A": {"in_the_crystal": [0.204, -0.114, -0.168], "in_the_film's_middle": [0.203, -0.115, -0.181]}, "about_that_shift": "The film's is the crystal's, plus the mean change in each middle cation's offset from the centre of the 8 anions that are its nearest in the unstrained crystal.", "that_shift_in_the_middle_along_the_crystal's_as_percent_of_it": 103}, "levels_eV": {"the_top's_vacuum_over_the_bottom's": {"r²SCAN+rVV10": -1.32, "r²SCAN": -1.32, "PBEsol": -1.21, "LDA": -1.19}, "about_the_edges": "Against the vacuum beside each face. The film's own edges are its last filled and first empty levels, wherever in the film they lie. The crystal's edges are those of the bulk, placed by the mean potential at the middle layers' cations, so they leave out surface states and confinement.", "the_film's_own_edges": {"r²SCAN+rVV10": {"top": {"ionisation_energy": 4.83, "electron_affinity": 0.48}, "bottom": {"ionisation_energy": 6.16, "electron_affinity": 1.81}, "gap": 4.35}, "one-shot HSE06": {"top": {"ionisation_energy": 5.61, "electron_affinity": 0.54}, "bottom": {"ionisation_energy": 6.94, "electron_affinity": 1.87}, "gap": 5.07}}, "the_crystal's_edges": {"r²SCAN+rVV10": {"top": {"ionisation_energy": 5.07, "electron_affinity": 0.1}, "bottom": {"ionisation_energy": 6.4, "electron_affinity": 1.42}, "gap": 4.98}, "one-shot HSE06": {"top": {"ionisation_energy": 5.83, "electron_affinity": -0.4}, "bottom": {"ionisation_energy": 7.15, "electron_affinity": 0.92}, "gap": 6.23}}, "change_in_the_crystal's_ionisation_energy_from_the_bare_film_as_the_faces'_mean": {"r²SCAN+rVV10": -1.66, "one-shot HSE06": -1.67, "methods_agree_on_the_sign": "yes"}}, "r²SCAN+rVV10_structure": {"about": "Coordinations are Hoppe's effective ones, with their weighted bond lengths. An anion's charge is Bader's, with its hydrogens'. A face's anions are those down to 1.2 Å under its outer layer of cations.", "space_group_within_0.05_A": "P1", "its_cut_leaves_two_like_faces": false, "the_crystal": {"coordination": 6.8, "bond_A": 2.131, "bader_charge_e": 2.67, "anions": ["4 O on 3 cations at 2.10 Å, -1.32 e", "4 O on 4 cations at 2.17 Å, -1.34 e"]}, "layers_of_cations_from_the_top": {"coordination": [6.7, 6.8, 6.8, 6.8, 6.8, 6.8, 6.8, 6.8, 6.8, 6.8], "bond_A": [2.131, 2.13, 2.131, 2.131, 2.131, 2.131, 2.131, 2.131, 2.13, 2.137], "bader_charge_e": [2.66, 2.66, 2.67, 2.66, 2.66, 2.66, 2.66, 2.66, 2.66, 2.66]}, "spacings_between_them_A": [2.93, 2.938, 2.94, 2.939, 2.939, 2.939, 2.939, 2.939, 2.943], "their_changes_from_the_crystal's_percent": [-0.3, 0.0, 0.0, 0.0, 0.0, 0.0, 0.0, 0.0, 0.1], "each_face's_anions_and_any_foreign_ones_inside": {"top": ["4 O on 3 cations at 2.11 Å, -1.32 e", "2 O on 4 cations at 2.16 Å, -1.33 e", "1 OH on 1 cation at 2.16 Å, -0.69 e", "2 OH on 2 cations at 2.19 Å, -0.70 e", "1 OH2 on 0 cations, -0.02 e", "2 OH2 on 1 cation at 2.32 Å, +0.01 e"], "bottom": ["4 O on 3 cations at 2.12 Å, -1.31 e", "2 O on 4 cations at 2.16 Å, -1.33 e", "2 OH on 1 cation at 2.10 Å, -0.68 e", "1 OH on 2 cations at 2.17 Å, -0.69 e", "2 OH2 on 1 cation at 2.28 Å, -0.01 e"]}, "cell_A": [[7.108, 0.0, 0.0], [3.538, 6.319, 0.0], [0.0, 0.0, 47.7]], "fractional_positions": {"H": "0.4047 0.9927 0.8534; 0.3093 0.0102 0.8221; 0.6332 0.7275 0.8212; 0.5245 0.1252 0.8157; 0.8685 0.6126 0.8101; 0.0003 0.1693 0.8087; 0.5089 0.3377 0.8014; 0.0129 0.9044 0.7960; 0.3557 0.6969 0.7940; 0.0495 0.0727 0.1653; 0.6028 0.4432 0.1616; 0.8512 0.4991 0.1580; 0.4353 0.7675 0.1577; 0.0649 0.5232 0.1571; 0.5500 0.2703 0.1494; 0.0101 0.8034 0.1466", "O": "0.4471 0.9708 0.8341; 0.7418 0.5957 0.8121; 0.5918 0.1825 0.8029; 0.1377 0.0556 0.8025; 0.9549 0.8267 0.7855; 0.4162 0.5700 0.7826; 0.0201 0.4399 0.7729; 0.4985 0.9031 0.7704; 0.8275 0.2365 0.7626; 0.3747 0.2727 0.7483; 0.8340 0.7532 0.7399; 0.1988 0.8532 0.7397; 0.6182 0.5336 0.7238; 0.0969 0.2340 0.7173; 0.6887 0.1200 0.7144; 0.1694 0.5752 0.7104; 0.5017 0.9175 0.7009; 0.0289 0.9457 0.6857; 0.4940 0.4399 0.6793; 0.8696 0.5332 0.6777; 0.2831 0.2151 0.6612; 0.7500 0.9226 0.6554; 0.3491 0.8065 0.6532; 0.8323 0.2591 0.6501; 0.1599 0.6026 0.6399; 0.6894 0.6272 0.6242; 0.1521 0.1215 0.6173; 0.5305 0.2187 0.6160; 0.9411 0.8977 0.5998; 0.4088 0.6076 0.5943; 0.0095 0.4893 0.5916; 0.4918 0.9432 0.5882; 0.8204 0.2859 0.5781; 0.3495 0.3114 0.5626; 0.8123 0.8042 0.5557; 0.1901 0.9021 0.5544; 0.6004 0.5810 0.5382; 0.0690 0.2910 0.5326; 0.6698 0.1725 0.5300; 0.1519 0.6267 0.5266; 0.4802 0.9694 0.5165; 0.0096 0.9948 0.5010; 0.4725 0.4877 0.4941; 0.8496 0.5856 0.4928; 0.2606 0.2646 0.4766; 0.7291 0.9743 0.4710; 0.3298 0.8559 0.4684; 0.8119 0.3101 0.4650; 0.1403 0.6528 0.4549; 0.6696 0.6782 0.4394; 0.1325 0.1711 0.4324; 0.5099 0.2689 0.4312; 0.9207 0.9480 0.4150; 0.3891 0.6578 0.4094; 0.9897 0.5394 0.4068; 0.4720 0.9935 0.4034; 0.8002 0.3362 0.3933; 0.3296 0.3616 0.3778; 0.7924 0.8546 0.3709; 0.1701 0.9522 0.3695; 0.5798 0.6311 0.3534; 0.0486 0.3418 0.3478; 0.6497 0.2228 0.3452; 0.1321 0.6770 0.3417; 0.4606 0.0195 0.3316; 0.9897 0.0453 0.3162; 0.4526 0.5382 0.3089; 0.8286 0.6366 0.3080; 0.2403 0.3148 0.2919; 0.7112 0.0216 0.2861; 0.3093 0.9068 0.2833; 0.7921 0.3608 0.2802; 0.1212 0.7025 0.2704; 0.6491 0.7287 0.2540; 0.1119 0.2266 0.2479; 0.4953 0.3147 0.2466; 0.9083 0.9974 0.2301; 0.3611 0.7158 0.2237; 0.9724 0.5887 0.2222; 0.4449 0.0424 0.2188; 0.7778 0.3900 0.2080; 0.3136 0.4025 0.1942; 0.7713 0.9003 0.1872; 0.1274 0.0214 0.1827; 0.5607 0.6657 0.1678; 0.0049 0.4226 0.1625; 0.6583 0.2827 0.1601; 0.1325 0.6891 0.1557", "Hf": "0.7004 0.5743 0.7628; 0.6887 0.0500 0.7593; 0.1779 0.1202 0.7592; 0.1610 0.5996 0.7545; 0.3639 0.2516 0.7004; 0.3485 0.7446 0.6989; 0.8403 0.7984 0.6959; 0.8295 0.2865 0.6949; 0.0236 0.9372 0.6390; 0.0103 0.4253 0.6368; 0.5001 0.4817 0.6353; 0.4883 0.9699 0.6326; 0.6827 0.6198 0.5775; 0.6710 0.1086 0.5752; 0.1602 0.1655 0.5733; 0.1486 0.6537 0.5712; 0.3430 0.3035 0.5158; 0.3309 0.7921 0.5136; 0.8204 0.8486 0.5118; 0.8084 0.3371 0.5095; 0.0030 0.9869 0.4542; 0.9909 0.4755 0.4520; 0.4804 0.5321 0.4502; 0.4684 0.0205 0.4479; 0.6628 0.6703 0.3926; 0.6508 0.1589 0.3904; 0.1402 0.2155 0.3885; 0.1287 0.7040 0.3863; 0.3231 0.3542 0.3311; 0.3112 0.8420 0.3286; 0.8010 0.8995 0.3271; 0.7879 0.3871 0.3246; 0.9820 0.0375 0.2691; 0.9691 0.5286 0.2678; 0.4581 0.5835 0.2645; 0.4487 0.0709 0.2635; 0.6445 0.7229 0.2076; 0.6359 0.1989 0.2056; 0.1224 0.2747 0.2054; 0.1104 0.7424 0.1995"}}, "notes_on_the_results": {"doubts": ["The first empty level of the film lies so near the vacuum's that it may be a state of the vacuum.", "Some of its molecules are on no cation, and can turn at little cost, so its levels and the vacuum's step are those of just one of many nearly tied arrangements."]}, "run_times": ["a crystal's r²SCAN+rVV10 relaxation in VASP, with steps from PET-MAD (12 atoms): 430 s on 8 vCPUs (AMD EPYC).", "a search of the faces with the learned potential PET-MAD, 5 runs (120 to 144 atoms): 398 to 1,323 s each on 16 vCPUs (AMD EPYC, Intel Xeon).", "a film's r²SCAN+rVV10 relaxation in VASP, with steps from PET-MAD, 13 runs (120 to 144 atoms): 1,069 to 12,545 s each on 32 vCPUs (AMD EPYC, Intel Xeon).", "relaxations with the learned potential PET-MAD, 4 runs (120 to 144 atoms): 67 to 185 s each on 8 vCPUs (AMD EPYC, Intel Xeon).", "a film's single points in VASP, in r²SCAN+rVV10, r²SCAN, PBEsol and the LDA, with Bader's charges by critic2, 2 runs (120 to 144 atoms): 3,474 to 3,943 s each on 32 vCPUs (AMD EPYC).", "a film's one-shot HSE06 single point in VASP, after one in r²SCAN+rVV10, 2 runs (120 to 144 atoms): 5,209 to 9,824 s each on 32 vCPUs (AMD EPYC, Intel Xeon).", "a crystal's single points in VASP, in r²SCAN+rVV10, r²SCAN, PBEsol and the LDA, with Bader's charges by critic2, 2 runs (12 atoms): 207 to 257 s each on 8 vCPUs (AMD EPYC).", "a crystal's one-shot HSE06 single point in VASP, after one in r²SCAN+rVV10, 3 runs (12 atoms): 124 to 188 s each on 8 vCPUs (AMD EPYC).", "a crystal's r²SCAN+rVV10 relaxation in VASP, with steps from PET-MAD (12 atoms): 473 s on 16 vCPUs (AMD EPYC).", "a crystal's single points in VASP, in r²SCAN+rVV10, r²SCAN, PBEsol and the LDA, with Bader's charges by critic2 (12 atoms): 176 s on 16 vCPUs (AMD EPYC).", "a molecule's r²SCAN+rVV10 relaxation in VASP, and its single points in the other functionals (3 atoms): 457 s on 16 vCPUs (AMD EPYC)."]}